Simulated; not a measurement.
{"formula": "HoCuPb", "space_group": "P6_3/mmc", "property": "band gap", "method": {"name": "HSE06, without phonons or spin–orbit coupling", "program": "our DFT code", "known_error": "In our tests HSE06 closed several narrow gaps, of up to 0.3 eV, and an optical one of 0.75 eV. A zero can also be false where the real crystal has a lower symmetry."}, "notes": ["The remaining notes are on the crystal's structure and ground state.", "A real form can lie above another if it is made at high pressure or temperature. DFT can also misrank two forms, as r²SCAN puts rutile above anatase, and hcp Co above bcc.", "Ho is calculated as trivalent, with its 4f electrons held in the core, so their moment and levels are left out. Its PAW file is pslibrary's, regenerated with an added f projector that was set by agreement with VASP.", "The ground state's values with spin–orbit coupling are our DFT code's without it, plus the changes that VASP finds in r²SCAN, since our DFT code can't add it with our PAW files that hold 4f electrons in the core."], "values": {"band_gap_eV": 0.0}, "structure": {"cell": {"a": 4.543, "c": 7.425}, "sites": [["Ho", "2a", 0, 0, 0], ["Cu", "2c", "1/3", "2/3", 0.25], ["Pb", "2d", "1/3", "2/3", 0.75]], "relaxed_in": "r²SCAN", "starting_structure": "a calculated one from the Materials Project"}, "ground_state": {"method": "r²SCAN", "program": "our DFT code", "energy_above_hull_meV_per_atom": 100, "band_gap_eV": 0.0, "band_gap_with_spin_orbit_eV": 0.0, "magnetic_order_without_4f_moments": "none"}, "notes_on_the_results": {"notes": ["The remaining notes are on the crystal's structure and ground state.", "The crystal lies 100 meV per atom above another structure of this formula, one built by analogy with a form of HoAuPb, in space group F-43m."]}, "run_times": {"this_property": ["Our DFT code, HSE06 single point with band energies (6 atoms, 144 k-points, bands at 3 k-points): 1.9 min on 16 vCPUs (AMD EPYC)."]}}